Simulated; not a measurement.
{"formula": "CaMg30ZnO32", "space_group": "P4/mmm", "property": "effective masses", "method": {"name": "r²SCAN without spin–orbit coupling or phonons, as the bare bands' conductivity masses, averaged over each edge's carriers at 300 K", "program": "The DFT code and BoltzTraP2 26.3.1", "known_error": "In our tests against HSE06 with spin–orbit coupling, r²SCAN's mean masses were 8% off for the electrons of 12 semiconductors and 13% off for the holes of nine, which were mostly too light."}, "notes": ["A carrier's mass is the harmonic mean over directions.", "The distance to the next band is the least at one k-point, among the states within 0.1 eV of the edge.", "The calculated cell is nearly 32 copies of a smaller one. That folds the bands, so the next band can be the same one, brought from another wavevector.", "The remaining notes are on the crystal's structure and ground state.", "The gap in r²SCAN is typically 20 to 30% too narrow, by our tests."], "values": {"electron_mass_mₑ": 0.37, "electron_masses_by_direction_mₑ": {"in the ab plane": 0.38, "along c": 0.37}, "electron_density_of_states_mass_mₑ": 0.37, "effective_density_of_conduction_states_at_300_K_per_cm3": 5.6e+18, "distance_to_the_next_conduction_band_eV": 2.24, "hole_mass_mₑ": 2.1, "hole_masses_by_direction_mₑ": {"in the ab plane": 23, "along c": 0.73}, "hole_density_of_states_mass_mₑ": 5.4, "effective_density_of_valence_states_at_300_K_per_cm3": 3.1e+20, "distance_to_the_next_valence_band_eV": 0.31}, "structure": {"cell": {"a": 8.467, "c": 8.448}, "sites": [["Ca", "1a", 0, 0, 0], ["Mg", "1c", 0.5, 0.5, 0], ["Mg", "1d", 0.5, 0.5, 0.5], ["Mg", "2e", 0, 0.5, 0.5], ["Mg", "2f", 0, 0.5, 0], ["Mg", "4j", 0.253, 0.253, 0], ["Mg", "4k", 0.2502, 0.2502, 0.5], ["Mg", "8s", 0.2535, 0, 0.2533], ["Mg", "8t", 0.2503, 0.5, 0.2504], ["Zn", "1b", 0, 0, 0.5], ["O", "2g", 0, 0, 0.2619], ["O", "2h", 0.5, 0.5, 0.2504], ["O", "4i", 0, 0.5, 0.2516], ["O", "4l", 0.2624, 0, 0], ["O", "4m", 0.2563, 0, 0.5], ["O", "4n", 0.2522, 0.5, 0], ["O", "4o", 0.251, 0.5, 0.5], ["O", "8r", 0.2497, 0.2497, 0.2501]], "relaxed_in": "r²SCAN", "starting_structure": "a calculated one from the Materials Project"}, "ground_state": {"method": "r²SCAN", "program": "dft", "energy_above_hull_meV_per_atom": 19, "magnetic_order": "none"}, "run_times": {"this_property": ["r²SCAN single point with band energies, 5 runs (64 atoms, 3×3×3 k-mesh): from 21 s (bands at 18 k-points) to 4.9 min (bands at 320 k-points) on 16 vCPUs (Intel Xeon), summing to 13 min.", "BoltzTraP2, band interpolation and Boltzmann transport (64 atoms, 5 bands, 351 irreducible k-points): 3 s on 4 vCPUs (AMD EPYC).", "Together these used 3.5 vCPU-hours."]}}